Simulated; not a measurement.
{"formula": "RbMgInF6", "space_group": "Imma", "property": "electric field gradients and quadrupole couplings", "method": {"name": "r²SCAN", "program": "dft", "known_error": "In our tests on 74 crystals, 83 quadrupole couplings of various elements lay typically 10% from the measured ones, and within 25% four times in five, though small ones can be far off."}, "notes": ["The gradients are for atoms at rest. Vzz is the tensor's principal value of largest size. A coupling is the size of eQVzz/h, for the isotope's tabulated quadrupole moment Q (Stone, IAEA, INDC(NDS)-0833, 2021). A site's number counts its element's sites in the structure's order.", "Spin–orbit coupling is left out, which can move the gradients at and beside In. In our tests it moved some heavy elements' by next to nothing, and Bi's in Bi₂Se₃ by over half.", "The remaining notes are on the crystal's structure and ground state.", "The gap of a halide in r²SCAN is typically 25 to 35% too narrow, by our tests."], "caution": "Some of these results are doubtful; see the notes after them.", "values": {"sites": {"Rb": {"Vzz_1e21_V_per_m2": -2.32, "asymmetry": 0.62, "isotope": "87Rb", "quadrupole_coupling_size_MHz": 7.48, "highest_NQR_line_MHz": 3.97}, "Mg": {"Vzz_1e21_V_per_m2": -1.76, "asymmetry": 0.01, "isotope": "25Mg", "quadrupole_coupling_size_MHz": 8.47, "highest_NQR_line_MHz": 2.54}, "In": {"Vzz_1e21_V_per_m2": -6.59, "asymmetry": 0.95, "Vzz_axis": "along a", "isotope": "115In", "quadrupole_coupling_size_MHz": 123, "highest_NQR_line_MHz": 18.9}, "F1": {"Vzz_1e21_V_per_m2": 3.48, "asymmetry": 0.58}, "F2": {"Vzz_1e21_V_per_m2": 8.51, "asymmetry": 0.48}, "F3": {"Vzz_1e21_V_per_m2": 7.72, "asymmetry": 0.29}}}, "structure": {"cell": {"a": 7.344, "b": 7.698, "c": 10.596}, "sites": [["Rb", "4e", 0, 0.25, 0.5677], ["Mg", "4c", 0.25, 0.25, 0.25], ["In", "4a", 0, 0, 0], ["F", "4e", 0, 0.25, 0.2996], ["F", "4e", 0, 0.25, 0.9178], ["F", "16j", 0.2104, 0.0666, 0.119]], "relaxed_in": "r²SCAN", "starting_structure": "a calculated one from the Alexandria database"}, "ground_state": {"method": "r²SCAN", "program": "dft", "energy_above_hull_meV_per_atom": 17, "magnetic_order": "none"}, "notes_on_the_results": {"notes": ["By Löwdin's projections, In's p orbital along the axis of Vzz holds 0.34 electrons, and the two across it 0.32 each on average. These counts move charge from anions to cations, so they compare only between sites with like neighbours, and to about 0.03 electron. In our tests an imbalance of under 0.2 electron followed the gradient poorly.", "Where the asymmetry is near 1, Vzz's sign and axis say little."]}, "run_times": {"this_property": ["r²SCAN single point with electric field gradients (18 atoms, 5×5×5 k-mesh): 26 s on 4 vCPUs (Intel Xeon).", "r²SCAN single point (18 atoms, 5×5×5 k-mesh): 56 s on 4 vCPUs (Intel Xeon).", "Together these used 5.5 vCPU-minutes."]}}